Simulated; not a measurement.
{"formula": "Sc6FeGe2", "space_group": "P-62m", "property": "magnetocrystalline anisotropy and orbital moments", "method": {"name": "r²SCAN with spin–orbit coupling, in the projected form, by second variation, summed by tetrahedra", "program": "dft", "known_error": "On 20 ferromagnetic metals in our tests, given their measured structures and orders, it had the measured easy direction for 16 and the anisotropy constant within a factor of two for 10, but another order can reverse its sign. r²SCAN has no unique form for spins that can tilt. On 60 random magnets with small cells, in the DFT code but with smearing, older PAW data and coarser k-meshes, the spin–orbit part in its multicollinear form, which we trust less, differed from the projected form's by a median of 21%, and had the other sign for 6. In the projected form, second variation came within 10% of self-consistent runs for 56 of the 58 of those that had both."}, "notes": ["The anisotropy is for 0 K, and includes the dipolar energy. We haven't tested the orbital moments against measurements.", "An element's sites are numbered as they come in the structure.", "The remaining notes are on the crystal's structure and ground state.", "r²SCAN puts the magnetic metals Cr, Fe and Co too low in energy beside many of their compounds, so one that has been made can seem unstable, most of all where that element is among its competing phases.", "r²SCAN can give a metal moments that are too large, or that the real one lacks, and can choose the wrong order."], "values": {"anisotropy_constant_MJ_per_m3": -0.1, "anisotropy_energy_meV_per_magnetic_atom": -0.12, "easy_plane_at_right_angles_to": "c", "direction_is_clear_of_the_k_point_error": true, "spin_magnetisation_T": 0.06, "orbital_moments_μB": {"spins along c": {"Sc1": -0.006, "Sc2": -0.001, "Fe": 0.043}, "spins along a": {"Sc1": -0.002, "Sc2": -0.004, "Fe": 0.045}}}, "structure": {"cell": {"a": 7.29, "c": 3.98}, "sites": [["Sc", "3f", 0.4121, 0, 0], ["Sc", "3g", 0.755, 0, 0.5], ["Fe", "1a", 0, 0, 0], ["Ge", "2d", "1/3", "2/3", 0.5]], "relaxed_in": "r²SCAN", "starting_structure": "a calculated one from the Alexandria database"}, "ground_state": {"method": "r²SCAN", "program": "dft", "energy_above_hull_meV_per_atom": 39, "magnetic_order": "ferrimagnetic"}, "notes_on_the_results": {"notes": ["Spin–orbit coupling is added to the collinear state by second variation. In r²SCAN the spin moments within atomic spheres are Sc1 0.30, Sc2 0.31, Fe −2.44, Ge −0.03 μB. The magnetic atoms are taken to be those of Fe.", "The spins lie in the plane at right angles to c. Along c they cost 0.115 meV per magnetic atom more, so K = −0.101 MJ/m³, to within about 0.002 from the k-points and how they are summed.", "In meV per magnetic atom, the energy along a less that along c is made of −0.112 from spin–orbit coupling in second variation with smearing, +0.000 from removing the smearing and −0.003 from the dipolar fields between the atoms (without a sample's shape). Half the change in each element's spin–orbit energy is Sc +0.009, Fe −0.122, Ge +0.002. That splits what two elements cause together equally between them, and would add up to the first part if second order were exact.", "Orbital moments are means over a site's atoms, projected on orthogonalised (Löwdin) atomic orbitals, in second variation, and positive where parallel to the atom's spin.", "The anisotropy field 2|K|/M would be 4.1 T, but no field, magnetic hardness or energy product is given as a value where μ₀M is under 0.2 T.", "The dipolar part is summed over the spin density of the run without spin–orbit coupling. It leaves out each atom's field on itself, taking an atom to be all the points that lie nearest to it. With touching spheres as the atoms, it would be −0.006 meV per magnetic atom, in place of −0.003.", "In its projected form, r²SCAN sees the spin density only along the direction that is being tested, so a tilt of the spins away from that direction has no exchange field.", "The finest k-mesh has 2,000 points. The directions' energies are summed on it by tetrahedra, which have no smearing but converge more slowly with the k-mesh. The density, the spin and orbital moments and the elements' shares have a Gaussian smearing of 0.1 eV. The PAW data and the cutoff, of 561 eV, are the defaults of the DFT code."]}, "run_times": {"this_property": ["r²SCAN single point (9 atoms, 250 k-points, spin-polarised): 56 s on 4 vCPUs (Intel Xeon).", "NumPy and SciPy, dipolar sum over the spin density: 9 s on 4 vCPUs (Intel Xeon).", "r²SCAN single point with force-theorem magnetic anisotropy, continued from the converged state (9 atoms, 250 k-points, 2,000-point k-mesh for the non-self-consistent bands, spin-polarised): 5.8 min on 4 vCPUs (Intel Xeon).", "Together these used 27 vCPU-minutes."]}}